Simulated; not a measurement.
{"formula": "CaY2Pd9", "space_group": "P4/mmm", "property": "electric field gradients and quadrupole couplings", "method": {"name": "r²SCAN", "program": "our DFT code", "known_error": "In our tests on 74 crystals, 83 quadrupole couplings of various elements lay typically 10% from the measured ones, and within 25% four times in five, though small ones can be far off."}, "notes": ["The gradients are for atoms at rest. Vzz is the tensor's principal value of largest size. A coupling is the size of eQVzz/h, for the isotope's tabulated quadrupole moment Q (Stone, IAEA, INDC(NDS)-0833, 2021). A site's number counts its element's sites in the structure's order."], "caution": "Some of these results are doubtful; see the notes after them.", "values": {"sites": {"Ca": {"Vzz_1e21_V_per_m2": 0.03}, "Y": {"Vzz_1e21_V_per_m2": -0.11, "asymmetry": 0.0}, "Pd1": {"Vzz_1e21_V_per_m2": -9.04, "asymmetry": 0.0, "isotope": "105Pd", "quadrupole_coupling_size_MHz": 144, "highest_NQR_line_MHz": 43.3}, "Pd2": {"Vzz_1e21_V_per_m2": -9.86, "asymmetry": 0.2, "isotope": "105Pd", "quadrupole_coupling_size_MHz": 157, "highest_NQR_line_MHz": 46.8}, "Pd3": {"Vzz_1e21_V_per_m2": -10.1, "asymmetry": 0.0, "isotope": "105Pd", "quadrupole_coupling_size_MHz": 161, "highest_NQR_line_MHz": 48.2}, "Pd4": {"Vzz_1e21_V_per_m2": -10.0, "asymmetry": 0.07, "isotope": "105Pd", "quadrupole_coupling_size_MHz": 160, "highest_NQR_line_MHz": 47.8}}}, "structure": {"cell": {"a": 4.099, "c": 12.257}, "sites": [["Ca", "1a", 0, 0, 0], ["Y", "2g", 0, 0, 0.3323], ["Pd", "1c", 0.5, 0.5, 0], ["Pd", "2e", 0, 0.5, 0.5], ["Pd", "2h", 0.5, 0.5, 0.3341], ["Pd", "4i", 0, 0.5, 0.1685]], "relaxed_in": "r²SCAN", "starting_structure": "a calculated one from the Alexandria database"}, "ground_state": {"method": "r²SCAN", "program": "our DFT code", "energy_above_hull_meV_per_atom": 18, "magnetic_order": "none"}, "notes_on_the_results": {"notes": ["At Ca, a coarser mesh of k-points changes the gradient by 23%.", "The gradient at Pd1, Pd2, Pd3 and Pd4 is what is left of large parts that cancel. In our repeats of gradients over 0.3 × 10²¹ V/m² that passed our other checks, our DFT code's and VASP's sizes differed by over a quarter at 3 of 36 sites of Pd and 12 of 55 of Pt.", "At Y, Pd1, Pd2, Pd3 and Pd4, a coarser mesh of k-points may change the gradient by up to a quarter, or by 0.04 × 10²¹ V/m² where it is small.", "At Ca the asymmetry comes out as 0.00, with Vzz along c, and 43Ca's coupling and highest NQR line as 0.028 and 0.006 MHz. Only Vzz is given as a value, and it shows only that the gradient is near zero, since in a metal so small a one may be mostly the k-mesh's noise."]}, "run_times": {"this_property": ["Our DFT code, r²SCAN single point with electric field gradients (12 atoms, 968 k-points): 19 s on 16 vCPUs (Intel Xeon).", "Our DFT code, r²SCAN single point with electric field gradients (12 atoms, 432 k-points): 42 s on 4 vCPUs (Intel Xeon).", "Together these used 7.9 vCPU-minutes."]}}